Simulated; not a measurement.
{"formula": "KHg2SeBr8", "space_group": "P-1", "property": "refractive index and optical absorption", "method": {"name": "r²SCAN+rVV10 by independent particles, moved to HSE06's gap, without excitons, local fields, phonons or spin–orbit coupling", "program": "dft", "known_error": "We have no test on magnets, and in our tests on 54 other crystals with direct gaps over 1.2 eV, it missed the refractive index measured below the gap by 3% on average."}, "notes": ["In a magnet one shift for all transitions is crude, and those within an ion's own shell, which colour many such crystals, are missing. Local fields would lower the index and the absorption most for light polarised perpendicular to its chains. If p, d or f levels of Hg form a band edge, spin–orbit coupling mixes them, which can brighten a weak or forbidden transition, though not one that parity forbids.", "The onsets share the error of HSE06's gap. We have no test on such magnets, and in our tests on 44 magnetic insulators of 3d metals HSE06 missed the measured gap by 0.7 eV on average.", "The remaining notes are on the crystal's structure and ground state.", "Where the moments lie on non-metals, the gap in r²SCAN+rVV10 can be far narrower than a hybrid functional's.", "r²SCAN+rVV10 can choose the wrong magnetic order, or give one to a crystal that really has none."], "caution": "The crystal's structure or ground state is in some doubt; see the notes after the results.", "values": {"refractive_index_at_long_wavelengths": 2.28, "electronic_permittivity": 5.18, "refractive_index_at_589_nm": 2.61, "refractive_index_at_589_nm_by_polarisation": {"at 51° from a": 2.54, "at 34° from b": 2.61, "at 33° from c": 2.67}, "birefringence_at_long_wavelengths": 0.195, "birefringence_at_589_nm": 0.126, "abbe_number": null, "onset_of_direct_absorption_at_1_per_μm_eV": 1.41, "onset_above_band_gap_eV": 0.15, "onset_of_direct_absorption_at_10_per_μm_eV": 1.42, "direct_absorption_at_589_nm_per_μm": 4.0, "efficiency_of_an_ideal_solar_cell_0.5_μm_thick_by_direct_absorption_percent": 21.4}, "structure": {"cell": {"a": 6.741, "b": 7.38, "c": 8.603, "alpha": 83.03, "beta": 69.58, "gamma": 88}, "sites": [["K", "1a", 0, 0, 0], ["Hg", "2i", 0.5163, 0.4869, 0.7385], ["Se", "1b", 0, 0, 0.5], ["Br", "2i", 0.2285, 0.8489, 0.6585], ["Br", "2i", 0.2844, 0.9042, 0.2345], ["Br", "2i", 0.2302, 0.3768, 0.5293], ["Br", "2i", 0.2451, 0.3877, 1.0114]], "relaxed_in": "r²SCAN+rVV10", "starting_structure": "a calculated one from the Alexandria database"}, "ground_state": {"method": "r²SCAN+rVV10", "program": "dft", "energy_above_hull_meV_per_atom": 85, "magnetic_order": "antiferromagnetic"}, "notes_on_the_results": {"notes": ["Every transition is moved up by 0.67 eV, which makes the least direct gap 1.41 eV, as in HSE06. The band gap in HSE06 is 1.25 eV, and without phonons nothing is absorbed between the two.", "The transition across r²SCAN+rVV10's least direct gap is weak: its Kane energy 2|p|²/m is 0.13 eV, as a mean over polarisations. The first transition at that point whose mean Kane energy is 1 eV or more lies 2.47 eV higher. But absorption is strong just above that gap, so the transition across the least direct gap doesn't describe the edge.", "The polarisations' onsets lie close together: their spread, from where one reaches 1 per μm to where all do, is 0.03 eV.", "Up to 8 eV, the mean ε₂, smoothed by 0.1 eV, has peaks of 3.1 at 2.4 eV, 7.1 at 4.0 eV, 6.4 at 4.7 eV and 3.3 at 6.8 eV.", "Light of 589 nm lies above the direct gap, so the index there is the real part of a complex one, which we haven't tested and which can change fast with the wavelength. The mean index doesn't rise from 656 nm to 486, where it is 2.46 and 2.02, so it has no Abbe number.", "Sunlight (AM1.5G) offers 37.5 mA/cm² above the band gap of 1.25 eV, of which a film 500 nm thick on a mirror, with no reflection at its front, absorbs 24.5 by direct transitions. With only the radiative loss of a perfect absorber with that gap, a film's efficiency would be 21.4%.", "The remaining notes are on the crystal's structure and ground state.", "The crystal's relaxation moved far from the starting structure."]}, "run_times": {"this_property": ["HSE06 single point with band energies (24 atoms, 12 k-points, bands at 7 k-points, spin-polarised): 74 s on 32 vCPUs (Intel Xeon).", "r²SCAN+rVV10 single point with independent-particle optics (24 atoms, 60 k-points, 258 bands, k·p interpolation between the k-points, spin-polarised): 2.9 min on 16 vCPUs (AMD EPYC).", "r²SCAN+rVV10 single point with independent-particle optics (24 atoms, 60 k-points, 1 k-point for the optics, 40 empty bands, spin-polarised): 5.2 min on 16 vCPUs (Intel Xeon).", "Together these used 2.8 vCPU-hours."]}}